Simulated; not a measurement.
{"formula": "Bi4Mn3ScO12", "space_group": "C2", "property": "relaxed structure and formation energy", "method": {"name": "r²SCAN+U (U = 1.7 eV on Mn)", "program": "dft", "known_error": "On oxides and halides with a U in our tests, it missed measured formation enthalpies by 0.03 eV per atom and volumes by 1% on average. Its competing phases and elements may have used any of our builds. Put on one zero, their energies agreed within 0.13 meV per atom in nine of ten, but about one magnetic run in fifty ended in another state."}, "notes": ["A learned potential took the relaxation's first steps, and DFT finished it. No distortion of lower symmetry was looked for, except any that an order of spins or orbitals brings, so the crystal may be unstable against one.", "The values with spin–orbit coupling rest on a further run, with no atom moved and the spins started along c. All the others leave it out. In our tests on four compounds of Pb, formation energies lay 0.12 eV per atom below measured enthalpies on average without the coupling, and 0.03 below with it.", "The hull is built from a list of measured and predicted phases of these elements, in the same method. Most of those were relaxed by a learned potential and then loosely by DFT, which in a few left the potential's cell as it was.", "The energies of the metals with a U, and of O₂, F₂ and Cl₂, each have a shift that is fitted to measured formation enthalpies.", "A label such as Bi1 counts that element's sites, in the structure's order.", "Our list of phases has no other structure of this formula, so none was compared.", "The relaxed crystal is itself among the listed phases, one from the Materials Project.", "In our tests on oxides, the gap in r²SCAN with a U missed measured ones by 0.5 eV on average, and was about as often too wide as too narrow.", "r²SCAN+U can choose the wrong magnetic order, or give one to a crystal that really has none."], "caution": "Some of these results are doubtful; see the notes after them.", "values": {"formation_energy_eV_per_atom": -1.917, "energy_above_hull_meV_per_atom": 29, "band_gap_eV": 0.9, "gap_is_direct": false, "least_direct_gap_eV": 1.05, "density_g_per_cm3": 8.04, "volume_Å3_per_atom": 12.79, "magnetic_order": "ferromagnetic", "kind_of_order_is_decided_in_this_method": false, "net_moment_μB_per_formula_unit": 12.0, "formation_energy_with_spin_orbit_eV_per_atom": -1.828, "band_gap_with_spin_orbit_eV": 0.89, "dimensions_of_bonding": 3, "is_polar": true, "nearest_neighbours_Å": {"Mn–O": 1.92, "Sc–O": 2.03, "Bi–O": 2.17}, "neighbours": {"Bi1": "6 O at 2.17 to 2.78 Å [1 more O at 3.05 Å]", "Bi2": "7 O at 2.21 to 3.02 Å [2 more O at 3.11 to 3.15 Å]", "Mn1 and Mn2": "6 O at 1.92 to 2.32 Å [MnO₆ octahedron, uneven bonds, angles 78 to 102°]", "Sc": "6 O (2 at 2.03, 2 at 2.11 and 2 at 2.18 Å) [ScO₆ octahedron, angles 79 to 109°]", "O1": "1 Mn at 1.98 Å, 1 Sc at 2.11 Å and 2 Bi at 2.25 and 2.49 Å", "O2 and O3": "2 Mn (1 at 1.92 to 1.95 and 1 at 2.20 to 2.32 Å) and 2 Bi (1 at 2.21 to 2.23 and 1 at 2.52 to 2.77 Å)", "O4": "2 Mn at 1.95 and 2.00 Å (150° apart) and 3 Bi (1 at 2.25, 1 at 2.76 and 1 at 3.02 Å)", "O5": "1 Mn at 1.92 Å, 1 Sc at 2.18 Å and 2 Bi at 2.25 and 2.78 Å", "O6": "1 Sc at 2.03 Å, 2 Bi at 2.17 and 2.80 Å and 1 Mn at 2.21 Å"}, "shortest_distances_of_other_pairs_Å": {"Bi–Mn": 3.19, "Bi–Sc": 3.25, "Bi–Bi": 3.8, "Mn–Mn": 3.82, "Mn–Sc": 3.91}, "lowest_mixture_of_other_formulas": [{"formula": "Bi2O3", "space_group": "P2_1/c", "share_of_atoms": 0.45, "formation_energy_eV_per_atom": -1.373, "structure_is_from": "the Materials Project"}, {"formula": "MnScO3", "space_group": "P6_3cm", "share_of_atoms": 0.25, "formation_energy_eV_per_atom": -2.998, "structure_is_from": "the Materials Project"}, {"formula": "BiMn2O5", "space_group": "Pbam", "share_of_atoms": 0.16, "formation_energy_eV_per_atom": -1.814, "structure_is_from": "the Materials Project"}, {"formula": "Mn3O4", "space_group": "I4_1/amd", "share_of_atoms": 0.14, "formation_energy_eV_per_atom": -2.061}], "energy_above_that_mixture_meV_per_atom": 29}, "structure": {"cell": {"a": 9.591, "b": 5.726, "c": 9.854, "beta": 109.06}, "sites": [["Bi", "4c", 0.1295, 0, 0.3695], ["Bi", "4c", 0.1428, 0.5679, 0.8792], ["Mn", "2a", 0, 0.988, 0], ["Mn", "4c", 0.244, 0.5343, 0.2512], ["Sc", "2b", 0, 0.5607, 0.5], ["O", "4c", 0.0857, 0.6152, 0.3303], ["O", "4c", 0.1079, 0.95, 0.8359], ["O", "4c", 0.1409, 0.2045, 0.119], ["O", "4c", 0.1432, 0.7312, 0.0867], ["O", "4c", 0.156, 0.8441, 0.5857], ["O", "4c", 0.1612, 0.3554, 0.6301]], "relaxed_in": "r²SCAN+U (U = 1.7 eV on Mn)", "before_relaxation": {"source": "a calculated one from the Materials Project", "space_group": "C2", "cell": {"a": 9.712, "b": 5.79, "c": 9.947, "beta": 109.23}, "sites": [["Bi", "4c", 0.1313, 0, 0.3695], ["Bi", "4c", 0.1421, 0.572, 0.8779], ["Mn", "2a", 0, 0.9946, 0], ["Mn", "4c", 0.2446, 0.5358, 0.2514], ["Sc", "2b", 0, 0.56, 0.5], ["O", "4c", 0.0848, 0.6127, 0.3291], ["O", "4c", 0.1037, 0.956, 0.8329], ["O", "4c", 0.1421, 0.2141, 0.1201], ["O", "4c", 0.1458, 0.7387, 0.0861], ["O", "4c", 0.157, 0.8395, 0.5853], ["O", "4c", 0.1584, 0.3512, 0.6292]]}}, "notes_on_the_results": {"notes": ["Through its 6 O, Bi1 shares edges with 2 Bi, 3 Mn and 2 Sc, and corners with 2 Bi (Bi–O–Bi 106°) and 2 Mn. Through its 7 O, Bi2 shares a face with 1 Mn, edges with 3 Bi, 4 Mn and 1 Sc, and corners with 4 Bi and 1 Mn. Through its 6 O, Mn1 shares faces with 2 Bi, edges with 4 Bi, and corners with 6 Mn (Mn–O–Mn 150 to 162°). Through its 6 O, Mn2 shares edges with 5 Bi, and corners with 3 Bi, 3 Mn (Mn–O–Mn 150 to 162°) and 3 Sc. Through its 6 O, Sc shares edges with 6 Bi, and corners with 6 Mn.", "The formation energy is relative to rhombohedral Bi, Mn's fitted energy, hcp Sc (ferromagnetic in r²SCAN, unlike the real metal; the moments lower that metal by about 40 meV per Sc atom) and O₂'s fitted energy.", "The magnetic order is undecided, since the lowest states are too close to rank with confidence.", "Occupations of the d shells' natural orbitals, out of 1 for each spin, with U = 1.7 eV on Mn: Mn1, majority 1.00, 0.99 × 2, 0.95, 0.53 and minority 0.23, 0.14, 0.09, 0.07, 0.06; Mn2, majority 1.00 × 2, 0.99, 0.97, 0.50 and minority 0.24, 0.13, 0.08, 0.07, 0.05.", "The electrons with a U may settle in several states, and this is the lowest that a search found in this cell.", "The band gap is indirect, from Γ to a point near k = (0.01, 0.49, −0.48). Both edges of the gap belong to the majority spin. The least direct gap within one spin lies at a point near k = (0.02, 0.4, −0.5). Here k is in the reciprocal axes of the conventional cell."]}, "run_times": {"relaxation_and_ground_state": ["The learned potential PET-OMat, first guess at the structure, which DFT may not use (20 atoms): 7 s on 4 vCPUs (Intel Xeon).", "r²SCAN+U single point, 4 runs (20 atoms, spin-polarised): from 15 s (24 k-points, light settings) to 26 s (32 k-points) on 4 vCPUs (AMD EPYC), summing to 83 s.", "r²SCAN+U single point, 21 runs (spin-polarised): from 11 s (20 atoms, 63 k-points, light settings) to 4.6 min (80 atoms, 48 k-points) on 16 vCPUs, summing to 14 min.", "r²SCAN+U search for the lowest filling of the orbitals, 2 runs (20 atoms, 15 k-points, spin-polarised, light settings): 23 to 45 s each on 4 vCPUs (AMD EPYC).", "r²SCAN+U relaxation, 2 runs (spin-polarised): 44 s (20 atoms, 72 k-points, 8 steps) and 53 s (80 atoms, 8 k-points, 5 steps) on 16 vCPUs (AMD EPYC).", "r²SCAN+U single point with band energies, 5 runs (20 atoms, spin-polarised): from 15 s (63 k-points, bands at 18 k-points) to 72 s (192 k-points, bands at 163 k-points) on 16 vCPUs (AMD EPYC), summing to 3.5 min.", "r²SCAN+U+SOC single point with band energies (20 atoms, 63 k-points, bands at 18 k-points): 42 s on 16 vCPUs (AMD EPYC).", "Together these used 5.5 vCPU-hours."]}}